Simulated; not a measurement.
{"formula": "C6H16Cu2F4N2O6P2", "space_group": "P2_1/c", "property": "relaxed structure and formation energy", "method": {"name": "r²SCAN+rVV10", "program": "dft", "known_error": "On molecular and organic crystals with hydrogen in our tests, none with a Hubbard U, it put 14 formation energies 0.1 eV per atom below their measured enthalpies, and made volumes 5% too small, on average. Its competing phases and elements may have used any of our builds. Put on one zero, their energies agreed within 0.13 meV per atom in nine of ten, but about one magnetic run in fifty ended in another state."}, "notes": ["The hull is built from a list of measured and predicted phases of these elements, in the same method. Most of those were relaxed by a learned potential and then loosely by DFT, which in a few left the potential's cell as it was.", "In our tests the cohesive energies of 22 transition metals missed by 0.4 eV per atom on average, and a compound carries its elements' errors in proportion.", "The formation energy leaves out zero-point energy, which matters with so much hydrogen, and in our tests those of compounds rich in N–H bonds lay 0.06 to 0.19 eV per atom below their measured enthalpies.", "An organic compound can lie far above the hull and still keep, since its bonds change only over high barriers.", "The groups are judged by their atoms' distances, and leave out bonds to metals.", "A label such as H1 counts that element's sites, in the structure's order.", "Our list of phases has no other structure of this formula, so none was compared.", "r²SCAN binds monovalent Cu in oxides too weakly against divalent Cu and the metal, by about 0.1 eV for each Cu atom in our test against measurement. So it makes Cu₂O unstable against CuO and Cu, though the real one is stable.", "Without a U, the gap in r²SCAN+rVV10 of a compound with moments on an open d shell can be several times too narrow.", "r²SCAN+rVV10 can choose the wrong magnetic order, or give one to a crystal that really has none."], "caution": "Some of these results are doubtful; see the notes after them.", "values": {"formation_energy_eV_per_atom": -0.98, "energy_above_hull_meV_per_atom": 73, "cohesive_energy_eV_per_atom": 4.38, "band_gap_eV": 1.94, "gap_is_direct": false, "least_direct_gap_eV": 1.98, "density_g_per_cm3": 2.29, "volume_Å3_per_atom": 9.09, "magnetic_order": "ferromagnetic", "kind_of_order_is_decided_in_this_method": false, "net_moment_μB_per_formula_unit": 1.0, "covalent_groups_of_non_metals_per_formula_unit": {"C6H16N2": 1, "PO3F": 2}, "dimensions_of_bonding": 2, "is_polar": false, "nearest_neighbours_Å": {"N–H": 1.03, "H–C": 1.09, "P–O": 1.51, "P–F": 1.58, "H–F": 1.66, "Cu–F": 1.91}, "neighbours": {"N": "3 H (2 at 1.03 and 1 at 1.04 Å) and 1 C at 1.48 Å", "H1 and H2": "1 N at 1.03 Å, facing 1 O at 1.79 to 1.82 Å (N–H···O 159 to 165°)", "H3": "1 N at 1.04 Å, facing 1 F at 1.66 Å (N–H···F 168°)", "H4, H5, H6, H7 and H8": "1 C at 1.09 to 1.10 Å", "Cu": "2 F at 1.91 and 2.28 Å and 3 O (1 at 1.94 and 2 at 1.95 Å) [CuF₂O₃ square pyramid]", "C1": "1 H at 1.10 Å, 1 N at 1.48 Å and 2 C at 1.52 Å", "C2 and C3": "2 H at 1.09 to 1.10 Å (107° apart) and 2 C at 1.52 Å (C–C–C 110 to 111°)", "P": "3 O (1 at 1.51 and 2 at 1.52 Å) and 1 F at 1.58 Å", "O1, O2 and O3": "1 P at 1.51 to 1.52 Å and 1 Cu at 1.94 to 1.95 Å (P–O–Cu 121 to 129°)", "F1": "1 H at 1.66 Å (bonded to another atom) and 2 Cu at 1.91 and 2.28 Å (Cu–F–Cu 104°)", "F2": "1 P at 1.58 Å"}, "shortest_distances_of_other_pairs_Å": {"Cu–Cu": 3.31}, "lowest_mixture_of_other_formulas": [{"formula": "NH4HPO3F", "space_group": "P-1", "share_of_atoms": 0.515, "formation_energy_eV_per_atom": -1.442, "structure_is_from": "the Materials Project"}, {"formula": "CH4", "space_group": "I-43m", "share_of_atoms": 0.132, "formation_energy_eV_per_atom": -0.258, "structure_is_from": "the Materials Project"}, {"formula": "C", "share_of_atoms": 0.132}, {"formula": "(H3O)PF6", "space_group": "P-1", "share_of_atoms": 0.064, "formation_energy_eV_per_atom": -2.203, "structure_is_by_analogy": true}, {"formula": "(H3O)F", "space_group": "Pnma", "share_of_atoms": 0.059, "formation_energy_eV_per_atom": -1.363, "structure_is_from": "the Materials Project"}, {"formula": "Cu", "share_of_atoms": 0.053}, {"formula": "NH4HF2", "space_group": "Pmna", "share_of_atoms": 0.047, "formation_energy_eV_per_atom": -1.183, "structure_is_from": "the Materials Project"}], "energy_above_that_mixture_meV_per_atom": 73}, "measured": ["Measured at 120 K: a = 10.950 Å, b = 10.818 Å, c = 6.101 Å and β = 100.60° (Williams et al., Dalton Transactions, 2012; COD 7020047). The relaxed volume is 2.8% smaller. In the measured cell, the relaxed fractional coordinates put every atom but H within 0.14 Å of its measured place, and every H within 0.22 Å. A measured place of H is often rough, above all where it was found with X-rays, which hardly see H and put it too near the atom that it is bonded to.", "Measured: volume 9.35 Å³/atom (120 K, diffraction)."], "structure": {"cell": {"a": 10.917, "b": 10.616, "c": 6.075, "beta": 101.16}, "sites": [["N", "4e", 0.236, 0.0299, 0.4062], ["H", "4e", 0.1813, 0.5353, 0.8053], ["H", "4e", 0.1953, 0.0473, 0.5428], ["H", "4e", 0.2308, 0.113, 0.313], ["H", "4e", 0.3605, 0.5982, 0.0864], ["H", "4e", 0.3729, 0.6217, 0.687], ["H", "4e", 0.3931, 0.1092, 0.7721], ["H", "4e", 0.4223, 0.0357, 0.1773], ["H", "4e", 0.4359, 0.1749, 0.5326], ["Cu", "4e", 0.0738, 0.1883, 0.8249], ["C", "4e", 0.366, 0.5137, 0.9851], ["C", "4e", 0.426, 0.5471, 0.7867], ["C", "4e", 0.439, 0.088, 0.6317], ["P", "4e", 0.1036, 0.6011, 0.3592], ["O", "4e", 0.0038, 0.6466, 0.1679], ["O", "4e", 0.0717, 0.6123, 0.5908], ["O", "4e", 0.1577, 0.0267, 0.8194], ["F", "4e", 0.1914, 0.2424, 0.1638], ["F", "4e", 0.2191, 0.6922, 0.3661]], "relaxed_in": "r²SCAN+rVV10", "before_relaxation": {"source": "a measured one from the Crystallography Open Database", "space_group": "P2_1/c", "cell": {"a": 10.95, "b": 10.818, "c": 6.101, "beta": 100.6}, "sites": [["N", "4e", 0.2371, 0.035, 0.3979], ["H", "4e", 0.1949, 0.5213, 0.808], ["H", "4e", 0.1999, 0.0477, 0.5139], ["H", "4e", 0.2395, 0.1055, 0.3237], ["H", "4e", 0.3614, 0.586, 0.064], ["H", "4e", 0.3824, 0.6047, 0.6926], ["H", "4e", 0.3978, 0.0991, 0.7585], ["H", "4e", 0.4302, 0.0322, 0.1907], ["H", "4e", 0.4407, 0.1623, 0.5536], ["Cu", "4e", 0.0691, 0.1869, 0.821], ["C", "4e", 0.3661, 0.51, 0.9786], ["C", "4e", 0.4289, 0.5406, 0.783], ["C", "4e", 0.4388, 0.0847, 0.6327], ["P", "4e", 0.1059, 0.5995, 0.3558], ["O", "4e", 0.0091, 0.651, 0.1715], ["O", "4e", 0.0751, 0.6099, 0.587], ["O", "4e", 0.1509, 0.0286, 0.808], ["F", "4e", 0.184, 0.2435, 0.153], ["F", "4e", 0.2252, 0.6821, 0.3631]]}}, "notes_on_the_results": {"notes": ["DFT reaches this structure both by itself and after a learned potential has taken the relaxation's first steps. No distortion of lower symmetry was looked for, except any that an order of spins or orbitals brings, so the crystal may be unstable against one.", "The formula unit of a net moment is C3H8CuF2NO3P.", "Through its 3 O and 2 F, Cu shares corners with 2 Cu (Cu–F–Cu 104°) and 3 P. Through its 3 O and 1 F, P shares corners with 3 Cu. That count leaves out N and C.", "The strongest bonds, judged by their lengths, form layers and separate C₆H₁₆N₂ groups, and the shortest contact between those is H–F at 1.66 Å. Between atoms other than H it is N–F at 2.69 Å.", "The formation energy is relative to N₂ molecules, H₂ molecules, fcc Cu, graphite, black P (measured enthalpies usually start from red P or else from white P, which lies higher), O₂ molecules and F₂ molecules.", "The relaxed crystal is itself among the listed phases, and the Materials Project or the COD lists a sample in its space group.", "The magnetic order is undecided, since the lowest states are too close to rank with confidence.", "The band gap is indirect, from the zone-boundary point k = (0.5, 0, −0.5) to the zone-boundary point k = (0.5, 0, 0). Both edges of the gap belong to the minority spin. The least direct gap within one spin lies at the zone-boundary point k = (0.5, 0, 0). Here k is in the reciprocal axes of the conventional cell."]}, "run_times": {"relaxation_and_ground_state": ["The learned potential PET-MAD, first guess at the structure, which DFT may not use (76 atoms): 44 s on 4 vCPUs (AMD EPYC).", "r²SCAN+rVV10 single point, 22 runs: from 9 s (76 atoms, 12 k-points, light settings) to 30 s (152 atoms, 6 k-points, spin-polarised, light settings) on 16 vCPUs (AMD EPYC), summing to 6.5 min.", "r²SCAN+rVV10 relaxation, 6 runs (spin-polarised): from 30 s (76 atoms, 72 k-points, 2 steps) to 2.2 min (76 atoms, 72 k-points, 3 steps) on 16 vCPUs (AMD EPYC), summing to 6.1 min.", "r²SCAN+rVV10 single point with band energies, 2 runs (76 atoms, 72 k-points, spin-polarised): 58 s (bands at 22 k-points) and 80 s (bands at 64 k-points) on 16 vCPUs (AMD EPYC).", "Together these used 4.0 vCPU-hours."]}}